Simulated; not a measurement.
{"material": "amorphous Al₈₂La₁₈ oxide", "nominal_atomic_percent": {"Al": 32.8, "La": 7.2, "O": 60.0}, "how_its_cells_were_made": "The learned potential PET-MAD-S 1.6 cooled 6 melts of about 100 atoms (starting temperature 3200 to 3700 K) at 69 to 81 K/ps, with its pressure corrected to DFT's, to 45% of their starting temperature, and then to 300 K in a few ps. VASP, in r²SCAN+rVV10 without spin, then relaxed each glass's atoms and volume at 0 K. Springs kept the hot anions from pairing. So fast a quench leaves more disorder than a real glass has, and the composition may really crystallise or unmix.", "cell": "Number 3 of 6. One cell's values scatter about the glass's.", "atoms_in_the_cell": {"Al": 33, "La": 7, "O": 60}, "structure": {"method": "A learned potential's quench, last relaxed in r²SCAN+rVV10 by our DFT code.", "cubic_cell_side_angstrom": 10.55, "positions_angstrom": {"Al": [[1.29, 3.35, 8.5], [8.66, 3.59, 1.88], [10.3, 7.83, 8.59], [1.29, 6.91, 6.31], [4.61, 3.53, 3.86], [5.35, 8.63, 2.82], [2.19, 6.2, 10.14], [9.83, 1.92, 6.88], [6.25, 1.44, 2.64], [8.75, 8.87, 3.47], [10.47, 7.68, 1.33], [5.47, 6.83, 9.94], [2.93, 8.61, 9.11], [4.38, 0.03, 0.61], [9.33, 5.54, 0.02], [9.25, 5.82, 4.16], [6.72, 5.98, 2.2], [2.43, 2.19, 5.7], [7.12, 9.01, 7.97], [10.09, 0.49, 1.58], [9.68, 9.4, 6.13], [7.18, 4.31, 8.73], [1.63, 10.02, 7.06], [6.51, 10.2, 5.27], [0.71, 7.72, 3.87], [7.03, 1.71, 8.28], [7.13, 2.37, 5.48], [9.28, 2.23, 9.88], [10.06, 2.65, 4.1], [3.94, 5.81, 2.5], [9.54, 5.06, 7.32], [6.92, 5.18, 5.37], [1.77, 0.91, 10.23]], "La": [[4.35, 7.64, 5.77], [4.15, 4.41, 7.45], [4.42, 0.44, 7.76], [5.33, 3.11, 0.42], [1.44, 3.97, 1.83], [2.5, 10.06, 3.48], [7.56, 9.36, 0.33]], "O": [[5.78, 5.11, 9.45], [5.69, 5.84, 6.36], [7.18, 2.75, 1.97], [9.55, 9.39, 1.88], [2.62, 0.42, 5.85], [8.85, 1.63, 8.23], [6.93, 1.04, 4.16], [0.42, 5.91, 0.77], [7.12, 8.86, 2.69], [8.88, 8.77, 7.75], [2.41, 2.57, 7.44], [0.11, 6.32, 7.66], [5.39, 4.79, 2.32], [4.63, 2.14, 2.77], [5.28, 2.36, 8.64], [6.31, 3.68, 4.63], [7.42, 6.04, 3.85], [9.7, 3.66, 0.43], [8.68, 5.2, 8.89], [9.67, 4.25, 3.31], [2.75, 6.03, 6.65], [3.75, 6.99, 9.5], [3.11, 8.91, 7.38], [0.67, 2.18, 9.65], [1.18, 2.47, 4.51], [5.93, 7.16, 1.09], [6.55, 1.09, 6.55], [6.64, 7.83, 9.14], [2.1, 4.62, 9.32], [10.48, 3.55, 7.36], [4.26, 9.6, 9.75], [7.49, 2.88, 9.75], [4.06, 9.48, 1.92], [8.06, 5.29, 1.27], [9.09, 0.73, 0.2], [0.6, 8.54, 6.96], [4.59, 7.14, 3.38], [9.75, 1.9, 2.57], [6.82, 10.54, 8.88], [1.85, 10.35, 8.87], [2.97, 5.59, 1.07], [0.31, 6.32, 4.9], [8.95, 2.34, 5.4], [1.38, 7.77, 9.57], [10.37, 9.19, 4.41], [9.44, 7.52, 10.31], [7.17, 3.53, 7.15], [2.15, 8.09, 4.87], [9.56, 7.2, 2.97], [8.12, 9.37, 5.15], [1.37, 8.09, 2.28], [5.98, 0.58, 1.09], [5.96, 9.17, 6.69], [3.41, 1.46, 0.13], [1.26, 0.48, 1.32], [3.12, 4.53, 3.41], [8.64, 5.33, 5.83], [0.05, 0.38, 6.58], [3.96, 2.96, 5.43], [5.06, 9.61, 4.32]]}}, "density": {"method": "The volume that VASP's r²SCAN+rVV10 gave after the learned potential's quench.", "known_error": "It was 4% from the measured density (root mean square) in 45 oxide glasses and dense films.", "g_per_cm3": 3.99}, "thermal_conductivity": {"method": "Calculated by the harmonic theory of Allen and Feldman, in r²SCAN+rVV10 without spin, by our plane-wave PAW DFT code. That relaxed the cell's atoms again at its volume, to 0.003 eV/Å, and found its force constants by perturbation theory, at 500 eV and Γ. They were interpolated to 4×4×4 wavevectors, with the long-ranged forces of the Born charges. A mode's diffusivity sums its couplings to the others by the heat flux, and we gave that sum's delta function a Gaussian's standard deviation of 1.4 meV, which is four spacings of the lower half of the modes. The modes have Bose–Einstein statistics, and the structure is frozen at every temperature. Anharmonicity, the long free paths of sound waves, any electrons' heat and a film's interfaces are left out.", "known_error": "It usually reads low, and it failed its check on films. For about 55 bulk oxide glasses at room temperature, it gave a median 0.8 of the measured value, and 0.65 to 1.1 for eight in ten. About a quarter of those were measured as diffusivities, which we multiplied by our own heat capacities. For 19 oxide and nitride films the median was 0.8 too, but that range was 0.5 to 1.6, and it predicted the changes between one laboratory's films no better than assuming none. In–Zn and In–Ga–Zn oxides read 0.45 to 0.75, and no oxide of Hf or Zr could be checked. Other temperatures are nearly unchecked, and the cold values can be much lower still, as Si₃N₄'s was at 100 K.", "at_300_k_w_per_m_k": 1.15, "along_x_y_and_z_at_300_k_w_per_m_k": [1.09, 1.09, 1.28], "by_temperature_w_per_m_k": {"100 K": 0.445, "150 K": 0.7, "200 K": 0.899, "250 K": 1.04, "300 K": 1.15, "400 K": 1.29, "500 K": 1.36, "600 K": 1.41}}, "dielectric_response": {"method": "Perturbation theory in r²SCAN+rVV10 by our DFT code, on a shifted 2×2×2 mesh, with the ions' part from the harmonic modes at Γ. One soft mode can dominate that part in a cell.", "known_error": "These weren't themselves checked against measurements. In 356 oxide cells both constants were a median 2% above those of a method in VASP, whose static constant erred by about 25% against measured oxides. That one was 1.6 to 1.8 times too high for five of nine films with much La or Zr, and only 0.4 to 0.6 of the four highest measured constants, those of Nb₂O₅, SrTa₂O₆, LaLuO₃ and a bismuth borate.", "electronic_dielectric_constant": 3.15, "static_dielectric_constant": 13.0, "mean_born_charges_e": {"Al": 2.76, "La": 3.94, "O": -1.98}}, "run_times": ["r²SCAN+rVV10 relaxation, perturbation theory with a field and Allen–Feldman sums in our DFT code (100 atoms): 393 s on 16 vCPUs (AMD EPYC)."]}